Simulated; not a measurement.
{"formula": "Rb3NaMnCl6", "space_group": "R-3m", "property": "band gap", "method": {"name": "HSE06, without phonons or spin–orbit coupling", "program": "dft"}, "notes": ["Whether the gap is direct is judged in the zone of the magnetic cell, which is twice as large as the crystal's primitive cell and folds its bands.", "Excitations within a partly filled d shell can absorb light far below this gap.", "The remaining notes are on the crystal's structure and ground state.", "r²SCAN+U+rVV10 can choose the wrong magnetic order, or give one to a crystal that really has none."], "caution": "The crystal's structure or ground state is in some doubt; see the notes after the results.", "structure": {"cell": {"a": 13.213, "c": 6.75}, "sites": [["Rb", "9d", 0.5, 0, 0.5], ["Na", "3b", 0, 0, 0.5], ["Mn", "3a", 0, 0, 0], ["Cl", "18h", 0.0899, 0.9101, 0.2277]], "relaxed_in": "r²SCAN+U+rVV10 (U = 1.7 eV on Mn)", "starting_structure": "a calculated one, made by putting other elements into a structure from the Materials Project or the Crystallography Open Database and relaxing it with the learned potential PET-OMat"}, "values": {"band_gap_eV": 4.88, "gap_type": "indirect", "least_direct_gap_eV": 5.02, "sizes_of_the_largest_moments_within_atomic_spheres_μB": {"Mn": 4.51}}, "ground_state": {"method": "r²SCAN+U+rVV10", "program": "dft", "energy_above_hull_meV_per_atom": 61, "band_gap_eV": 4.11, "magnetic_order": "antiferromagnetic", "kind_of_order_is_decided_in_this_method": false}, "notes_on_the_results": {"notes": ["The remaining notes are on the crystal's structure and ground state.", "The magnetic order is undecided, since the lowest states are too close to rank with confidence.", "The gap depends on the order: in r²SCAN+U+rVV10 and on the same k-points, another state, with a net moment of 5.0 μB per formula unit, has a gap that is 0.17 eV narrower."], "on_the_method": {"known_error": "We have no test on such salts of divalent manganese, and in our tests on ten ionic halides without moments, to which it gave 4 to 6 eV, HSE06 was 1.1 to 2.6 eV narrower than the measured band gap."}}, "run_times": {"this_property": ["HSE06 single point with band energies (22 atoms, 12 k-points, bands at 4 k-points, spin-polarised): 34 s on 32 vCPUs (AMD EPYC)."]}}